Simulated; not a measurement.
{"step": "Si2Cl6* → SiCl2SiCl3* + Cl*", "covered_by": "CH3*, 6 in the cell, or 3.8 a nm²", "face": "PtSi(011)", "about": "Part of a network of reactions for the thermal atomic layer deposition of PtSi on itself. The slab was cut from the crystal at rev-vdW-DF2's lattice (a = 5.657, b = 3.626, c = 5.967 Å), and is 8.2 Å thick, with its lowest 50% of atoms held and Si outermost. In rev-vdW-DF2 it had the lowest surface energy of 37 endings of 9 low-index faces that aren't polar, each in its smallest cell, at chemical potentials midway between those of the film's equilibria with its two neighbouring solids. In rev-vdW-DF2's tests of this slab with Cl, CO and an adatom, a finer k-mesh than the energies' moved an energy of adsorption by up to 0.02 eV (1.4%), and more held layers by 0.11 eV (9.7%), where the percentages are of those energies' mean size.", "method": "Plane-wave PAW DFT in our DFT code. rev-vdW-DF2 made the structures and vibrations, from starts that learned potentials proposed, and r²SCAN+rVV10, optB88-vdW and RPBE are single points on those structures. optB88-vdW is close kin to rev-vdW-DF2, so their agreement shows little. RPBE has no dispersion, so it binds large fragments too weakly, to the slab and to each other. A star marks what is adsorbed. Energies are electronic, with no zero-point energy unless they say so. PET-MAD ran with D3 dispersion. The slab is Pt48Si48, with its lowest 48 atoms held, in a cell of 1.58 nm² by 27.5 Å, with a dipole correction. Its k-mesh is 2×2 shifted for structures and 2×2 shifted for energies, which are extrapolated from a Gaussian smearing of 0.2 eV. Each energy had a search for lower electronic states. rev-vdW-DF2's also tested for a magnet, and the other methods have spin only where it found one. In a bond or a structure the slab's atoms are marked (s) and the layer's (l), and z is from the slab's highest atom under the layer alone. Atoms count as bonded within 1.22 times the sum of their covalent radii plus 0.1 Å, and hollows of different stacking aren't told apart. Wavenumbers are with the slab held still, so by the reduced mass the stretch of a bond to one of its atoms is too low, by up to about half where that atom is much the lighter. The layer is held still too, so the stretch of a heavy atom's bond to one of its light atoms can be several times too low. The layer's copies are spectators, and whatever the equation names is added to them. Every structure has that same count, which stay whole on the slab but are arranged anew, and its energy is taken against the layer alone, as its own search arranged it, which needn't be the lowest way. What is added can squeeze the spectators into the rest of a small cell, which can cost more than on a wide face at this coverage. Only a metal atom that is added, bare or in a complex, may bond to spectators, and not if one of its ligands is their like. Any other bond to one counts as another species, and so as another step. Whether such a layer would form, or last at a process's temperature, isn't tested here. Each reactant and product is at its lowest found, in a cell of its own with the whole layer. But Si2Cl6* was sought by landing the free molecule, so a lower form may lie behind a barrier. A path may pass through such a form, and the values still count from the given one.", "the_layer_alone_in_rev-vdW-DF2": {"copies_by_their_bonds": {"C to 1 Si": 6}}, "search": "The learned potential PET-MAD began 18 scans and 40 guesses with the bonds half made, tried tops in 112 further arrangements of the spectators, and refined the lowest. DFT tried 3 of its lowest paths, and a lower one may exist. Moves between sites, of the spectators too, are taken to be faster than the step.", "known_errors": ["Against 15 barriers of small molecules on Ru, Rh, Ir and NiAl, derived from measurements (three are those of functionals that match molecular beams, one of them RPBE), the mean absolute error was 0.41 eV (46% of the mean size) in rev-vdW-DF2, 0.50 (55%) in r²SCAN+rVV10, 0.35 (39%) in optB88-vdW and 0.16 (18%) in RPBE. On average rev-vdW-DF2 put the 7 from the gas 0.56 eV (77%) too low, the 5 splittings on the surface 0.29 eV (31%) too low and the 3 recombinations 0.28 eV (22%) too high. In rev-vdW-DF2, 29 differences between them of over 0.2 eV (0.87 on average) were 58% off, and 86% had the right sign. So rev-vdW-DF2 missed our pass mark (0.2 eV and 25%, with differences under 50% off and 85% right in sign). RPBE met it. Trends between faces are barely tested. No measured case had a halogen, a precursor or a large ligand, or was on Mo or a silicide.", "That check is of clean faces. Among spectators only two values were checked, water's binding among O on Ru and CO's barrier to burning among O on Rh (with 0.44 of a layer, against the measured 0.5), and the mean absolute error was 0.18 eV (20% of the mean size) in rev-vdW-DF2, 0.33 (37%) in r²SCAN+rVV10, 0.18 (21%) in optB88-vdW and 0.27 (30%) in RPBE. These are too few for a pass.", "A lower arrangement may exist. A fragment that is no step's reactant has seldom had such a start.", "Of 161 random states and tops on covered faces, a search twice as long from another seed found one lower by over 0.1 eV for 29 (18%), by 1.12 eV at most, and only a higher one for 25. It found one for 1 of the 2 that had none.", "In 14 random cases with no spin in the narrower cells, VASP's r²SCAN+rVV10 gave the saddles' heights over their two ends within 0.008 eV of this program's on average (1.0% of their mean size), and 0.04 eV at worst."], "outcome": "The top is a saddle that was converged on DFT's forces, with a negative curvature along its mode. DFT relaxations from its two sides gave the structures before and after it. Those could stop at 0.05 eV/Å, so either may be a shelf and no true minimum. It's the highest point of a path of several stages, not all of which DFT followed. ", "top_above_the_reactants_eV": {"covered": {"rev-vdW-DF2": 0.47, "r²SCAN+rVV10": 0.46, "optB88-vdW": 0.46, "RPBE": 0.98, "range": "0.52 eV, 88% of their mean size (0.01 eV without RPBE)"}, "clean": {"rev-vdW-DF2": 0.41, "r²SCAN+rVV10": 0.38, "optB88-vdW": 0.46, "RPBE": 0.84}}, "top_above_the_free_molecule_eV": {"covered": {"rev-vdW-DF2": -0.12, "r²SCAN+rVV10": -0.17, "optB88-vdW": -0.33, "RPBE": 1.44, "range": "1.77 eV, 344% of their mean size (0.21 eV without RPBE)", "signs": "differ, but only by RPBE's"}, "clean": {"rev-vdW-DF2": -0.1, "r²SCAN+rVV10": -0.19, "optB88-vdW": -0.21, "RPBE": 1.19}}, "rise_of_the_top_from_the_clean_face_eV": {"rev-vdW-DF2": -0.02, "r²SCAN+rVV10": 0.01, "optB88-vdW": -0.11, "RPBE": 0.25, "range": "0.36 eV, of values near zero (0.12 eV without RPBE)", "signs": "differ, but only by RPBE's"}, "rates": {"about": "By transition-state theory, at kT/h over the highest in free energy of the top and the two sides, with no tunnelling, diffusion or count of equivalent paths. Where two fragments meet, a constant is per site, and is to be multiplied by both coverages. The adsorbate's atoms vibrate harmonically on a rigid slab, with imaginary modes and those under 50 cm⁻¹ raised to that, which understates the entropy of what is loosely bound. They leave out the layer's own vibrations and the entropy of its arrangements. The products apart have no energy here, so no rise to them is counted.", "°C": [200, 300, 400], "forward": {"rev-vdW-DF2_zero_point_change_to_the_top_eV": -0.02, "rev-vdW-DF2_prefactor_over_the_top_at_300_°C_per_s": "6.5e+11", "log10_rate_constant_per_s": {"rev-vdW-DF2": [7.0, 7.9, 8.5], "r²SCAN+rVV10": [7.1, 7.9, 8.5], "optB88-vdW": [7.1, 7.9, 8.5], "RPBE": [1.6, 3.4, 4.7], "range": [5.5, 4.5, 3.8], "range_without_RPBE": [0.1, 0.0, 0.0]}}, "from_the_gas": {"about": "Of an ideal gas that is trapped at every collision, and then either leaves or takes this step, on 15 sites a nm². It assumes a free way to where the path begins, which may be a ready hole in the layer, so the real chance may be orders of magnitude lower.", "collisions_per_site_and_s_at_10_Pa": [4900.0, 4500.0, 4100.0], "log10_chance_per_collision_if_the_way_in_is_free": {"rev-vdW-DF2": [-4.3, -4.3, -4.3], "r²SCAN+rVV10": [-3.7, -3.8, -3.8], "optB88-vdW": [-2.0, -2.4, -2.7], "RPBE": [-20.8, -17.9, -15.9], "range": [18.8, 15.5, 13.2], "range_without_RPBE": [2.3, 1.9, 1.6]}}}, "in_rev-vdW-DF2": {"apart": {"Si2Cl6*": "it lies clear of the slab", "Cl*": "Cl to 1 Si"}, "along_the_path": {"before": {"eV_against_the_top_on_the_structures_mesh": -0.45, "parting_Si2–Cl4_Å": 2.05, "bonded": "it lies clear of the slab"}, "top": {"eV_against_the_top_on_the_structures_mesh": 0.0, "parting_Si2–Cl4_Å": 2.1, "bonded": "no bond to the slab"}, "after": {"eV_against_the_top_on_the_structures_mesh": -0.59, "parting_Si2–Cl4_Å": 2.94, "bonded": "Si to 1 Si; Cl to 1 Pt"}}, "at_the_top": {"bonds_to_the_slab_Å": "none, and the nearest contact is 2.94 Å", "own_bonds_Å": {"Cl1–Si2": 2.14, "Si2–Cl3": 2.11, "Si2–Cl4": 2.1, "Si2–Si5": 2.37, "Si5–Cl6": 2.06, "Si5–Cl7": 2.06, "Si5–Cl8": 2.06}, "bader_charge_e": -0.31, "bader_charges_e": {"Cl1": -0.71, "Si2": 1.95, "Cl3": -0.72, "Cl4": -0.72, "Si5": 2.08, "Cl6": -0.72, "Cl7": -0.74, "Cl8": -0.72}, "work_function_eV": {"the_layer_alone": 4.23, "with_it": 5.01}, "wavenumbers_cm-1": "61i 27 29 38 50 57 79 79 93 103 122 131 148 180 181 213 230 298 399 411 519 538 555 559", "to_the_nearest_spectators_Å": ["Cl3–H(l) 2.80", "Cl3–H(l) 2.81", "Cl3–H(l) 2.82"], "structure_Å": "Cl1 0.00 0.00 5.10; Si2 -0.26 -0.53 3.04; Cl3 -2.09 0.49 2.82; Cl4 1.61 0.18 2.41; Si5 -0.22 -2.83 3.63; Cl6 1.64 -3.17 4.45; Cl7 -0.47 -4.26 2.17; Cl8 -1.69 -3.18 5.03; H(l) -4.62 1.38 2.04; H(l) -3.06 -2.08 2.25; H(l) -0.09 2.44 2.41"}}, "notes": ["In RPBE the reactant lies above the free molecule at this structure, so barriers and rates from that state mean little there."], "run_times": ["a search for a fragment's layers with the learned potential PET-MAD (176 atoms): 6,573 s on 16 vCPUs (AMD EPYC).", "anneals by molecular dynamics, and relaxations with a learned potential, and not DFT (120 atoms): 118 s on one shared H100.", "relaxations with a learned potential, and not DFT (120 atoms): 1 s on one shared H100.", "rev-vdW-DF2 relaxation of a slab in our DFT code, 4 runs (120 atoms): 216 to 423 s each on 16 vCPUs (AMD EPYC).", "rev-vdW-DF2 single point on a slab in our DFT code, with a search for lower electronic states, 4 runs (120 to 128 atoms): 54 to 1,012 s each on 16 vCPUs (AMD EPYC, Intel Xeon).", "a search for a fragment's poses with the learned potential PET-MAD (104 atoms): 710 s on 16 vCPUs (AMD EPYC).", "a search for a step's saddles with the learned potential PET-MAD, 2 runs (104 to 128 atoms): 1,760 to 3,385 s each on 16 vCPUs (AMD EPYC, Intel Xeon).", "a search for a fragment's poses among spectators with the learned potential PET-MAD (128 atoms): 508 s on 16 vCPUs (AMD EPYC).", "rev-vdW-DF2 search for a saddle and its ends in our DFT code, with the learned potential PET-MAD choosing the steps (128 atoms): 1,800 s on 16 vCPUs (Intel Xeon).", "r²SCAN+rVV10 single point on a slab in our DFT code, with a search for lower electronic states, 2 runs (120 to 128 atoms): 208 to 322 s each on 16 vCPUs (AMD EPYC, Intel Xeon).", "optB88-vdW single point on a slab in our DFT code, with a search for lower electronic states, 2 runs (120 to 128 atoms): 73 to 77 s each on 16 vCPUs (AMD EPYC, Intel Xeon).", "RPBE single point on a slab in our DFT code, with a search for lower electronic states, 2 runs (120 to 128 atoms): 38 to 115 s each on 16 vCPUs (AMD EPYC, Intel Xeon).", "rev-vdW-DF2 force constants of an adsorbate by finite differences in our DFT code, 2 runs (128 atoms): 640 to 757 s each on 16 vCPUs (AMD EPYC)."]}